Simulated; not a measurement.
{"formula": "CsGeI3", "space_group": "R3m", "property": "the gap, split-off energies, and Rashba and valley splittings of an insulator", "method": {"name": "a study of the band edges with spin–orbit coupling, starting from the crystal as relaxed in r²SCAN+rVV10", "program": "dft", "settings": {"functional": "r2SCAN"}, "run_in": "r²SCAN with spin–orbit coupling", "as_run": ["The DFT code calculated the crystal again in r²SCAN with spin–orbit coupling, self-consistently and with no atom moved."], "in_general": "The DFT code finds the band edges self-consistently with spin–orbit coupling, on the ground state's structure. A Rashba or other linear coefficient is half the slope at which the spins' branches part, from where time reversal joins them. In r²SCAN, split-off energies lie typically 5% under the measurements in Carrier and Wei (arXiv:cond-mat/0403409). One giant Rashba splitting matches Sakano's photoemission (arXiv:1205.3005). The gaps are too narrow. The DFT code gives the levels and spins. Our own scripts take their differences and slopes, and take the crystal field out of a split-off energy by Hopfield's model."}, "notes": ["The DFT code calculated the crystal again in r²SCAN with spin–orbit coupling, self-consistently and with no atom moved."], "caution": "Some of these results are doubtful; see the notes after them.", "values": {"band_gap_with_spin–orbit_coupling_in_r²SCAN_in_eV": 0.73, "split-off_energy_of_the_valence_edge_in_r²SCAN_in_eV": null, "spin_splitting_at_the_valence_edge_in_r²SCAN_in_meV": 0, "linear_coefficient_of_the_valence_edge's_spin_splitting_in_r²SCAN_in_eV_Å": 0.09, "share_of_Rashba's_pattern_in_the_valence_edge's_spins_in_r²SCAN_in_%": 100, "share_of_the_valence_edge's_spins_on_one_axis_in_r²SCAN_in_%": 50, "overall_share_of_the_valence_edge's_spins_on_one_axis_in_r²SCAN_in_%": 50, "split-off_energy_of_the_conduction_edge_in_r²SCAN_in_eV": null, "spin_splitting_at_the_conduction_edge_in_r²SCAN_in_meV": 44, "linear_coefficient_of_the_conduction_edge's_spin_splitting_in_r²SCAN_in_eV_Å": 0.87, "share_of_Rashba's_pattern_in_the_conduction_edge's_spins_in_r²SCAN_in_%": 100, "share_of_the_conduction_edge's_spins_on_one_axis_in_r²SCAN_in_%": 50, "overall_share_of_the_conduction_edge's_spins_on_one_axis_in_r²SCAN_in_%": 50, "valley_splitting_of_the_valence_edge_in_r²SCAN_in_meV": 0}, "structure": {"cell": {"a": 8.322, "c": 10.51}, "sites": [["Cs", "3a", 0, 0, 0], ["Ge", "3a", 0, 0, 0.4682], ["I", "9b", 0.1657, 0.8343, 0.3367]], "relaxed_in": "r²SCAN+rVV10", "starting_structure": "a measured one from the Crystallography Open Database"}, "notes_on_the_results": {"notes": ["Band gap with the coupling: 0.73 eV, indirect, from the zone-boundary point k = (0, 0, 1.5) to a point near k = (0.02, 0.96, 0.5), against 0.84 eV without it. At the valence edge's k-point the direct gap is only 13 meV wider. Here k is in the reciprocal axes of the conventional cell.", "Without the coupling, the conduction edge at the zone-boundary point k = (0, 0, 1.5) has three levels within 292 meV. With it, the second pair of levels there lies 282 meV higher than the first, and the third 344 meV higher. The closest fit to one threefold level has a split-off energy of 116 meV. That doesn't count as a value, since unrelated levels can fit an energy so far under their spread by chance.", "Without the coupling, the valence edge isn't a threefold level that lies clear of the other bands, so it gets no split-off energy.", "Spins at the valence edge: the band's two branches lie within 1 meV of each other. Near the zone-boundary point k = (0, 0, 1.5) they part by 2αk, with a linear coefficient α of 0.09 eV Å across [0 0 1] and next to nothing along it. The spins circle round the point at right angles to k, in Rashba's pattern. Their component along any one axis makes up at most 50% of their squared length, with each direction of k weighted by its splitting squared. By the same measure, Rashba's pattern makes up 100%.", "Spins at the conduction edge: the band's two branches lie 44 meV apart. The edge lies 0.030 Å⁻¹ from the zone-boundary point k = (0, 0, 1.5), where time reversal makes them meet, and 15 meV lower than the band there. Near that point they part by 2αk, with a linear coefficient α of 0.87 eV Å across [0 0 1] and next to nothing along it. The spins circle round the point at right angles to k, in Rashba's pattern. Their component along any one axis makes up at most 50% of their squared length, with each direction of k weighted by its splitting squared. By the same measure, Rashba's pattern makes up 100%."]}, "run_times": {"this_calculation": ["r²SCAN single point, 2 runs (5 atoms): 8 s (54 k-points) and 11 s (196 k-points) on 4 vCPUs (Intel Xeon).", "r²SCAN single point with band energies, 3 runs (5 atoms, 108 k-points): from 7 s (bands at 4 k-points) to 27 s (bands at 101 k-points) on 4 vCPUs, summing to 45 s.", "r²SCAN+SOC single point with band energies (5 atoms, 80 k-points, with a search for the band edges over many further k-points): 63 s on 16 vCPUs (AMD EPYC).", "Together these used 21 vCPU-minutes."]}}